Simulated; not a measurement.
{"formula": "YPt3", "space_group": "Pm-3m", "property": "relaxed structure and ground state", "method": {"name": "vdW-DF3-opt2", "program": "VASP 6.6.1", "in_general": "The crystal is relaxed with density functional theory in VASP, a plane-wave PAW code, using vdW-DF3-opt2, a nonlocal van der Waals functional, with spin. DFT starts from a learned potential's guess (PET-MAD or PET-OMat) where that lies near the starting structure, and from the starting structure too where the guess goes far. A few collinear magnetic orders are tried wherever a moment survives, and the relaxation keeps the starting symmetry unless such an order lowers it. All this is at 0 K, for perfectly ordered crystals, without zero-point energy, spin–orbit coupling or a Hubbard U. VASP gives the energies, forces and stresses, and our own optimiser moves the atoms and the cell, with the stress corrected for the finite cutoff."}, "values": {"volume_Å3_per_atom": 17.15, "density_g_per_cm3": 16.32, "formation_energy_eV_per_atom": -1.03, "band_gap_eV": 0.0, "magnetic_order": "none"}, "structure": {"cell": {"a": 4.094}, "sites": [["Y", "1a", 0, 0, 0], ["Pt", "3c", 0, 0.5, 0.5]], "relaxed_in": "vdW-DF3-opt2", "starting_structure": "a measured one from the Crystallography Open Database", "before_relaxation": {"space_group": "Pm-3m", "cell": {"a": 4.069}, "sites": [["Y", "1a", 0, 0, 0], ["Pt", "3c", 0, 0.5, 0.5]]}}, "measured": ["Measured at an unlisted temperature: a = 4.069 Å (Erdmann and Keller, Journal of Solid State Chemistry 7, 40, 1973; COD 1537937). The relaxed volume is 1.9% larger."], "notes_on_the_results": {"notes": ["Relaxed YPt₃: space group Pm-3m, 4 atoms in the primitive cell, 17.15 Å³ per atom, 16.32 g/cm³", "Neighbours: Y has 12 Pt at 2.89 Å [cuboctahedron]. Pt has 4 Y at 2.89 Å and 8 Pt at 2.89 Å [cuboctahedron].", "Formation energy: −1.030 eV per atom, from hcp Y (space group P6_3/mmc) and fcc Pt (space group Fm-3m).", "Magnetism: no moments. No lower state came from starting with parallel or opposed spins.", "Band gap (vdW-DF3-opt2): none, so it is a metal. The density of states at the Fermi level, averaged over about 0.1 eV, is 0.76 per eV per atom."]}, "run_times": {"this_calculation": ["VASP, vdW-DF3-opt2 single point, 10 runs (light settings): from 17 s (4 atoms, 432 k-points) to 1.9 min (8 atoms, 6×6×6 k-mesh, spin-polarised) on 16 vCPUs, summing to 9.0 min.", "The learned potential PET-OMat, finite-difference Hessian to precondition DFT's relaxation, 2 runs (4 atoms): 10 to 11 s each on 4 vCPUs (AMD EPYC).", "VASP, vdW-DF3-opt2 relaxation, 2 runs (4 atoms, 3 steps): 62 s (7×7×7 k-mesh) and 83 s (1,458 k-points) on 16 vCPUs.", "VASP, vdW-DF3-opt2 single point with band energies (4 atoms, 686 k-points, bands at 78 k-points): 41 s on 16 vCPUs (AMD EPYC).", "Together these used 3.2 vCPU-hours."]}}